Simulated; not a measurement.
{"formula": "Am4O3Br4", "space_group": "Pmm2", "property": "orbital make-up of the electronic states", "method": {"name": "r²SCAN+rVV10, with Löwdin's projections of the states", "program": "our DFT code", "known_error": "In our tests on 61 crystals, our DFT code and VASP agreed within 0.05 eV on a centre and 1 point on a share nine times in ten, but another choice of orbitals often changes a share by 10 to 60% of itself, and typically moves a centre by 0.1 eV, or by 0.3 for an early metal's d and 0.7 for a metal's p."}, "notes": ["Our DFT code projects the states on free atoms' orbitals, made orthogonal by Löwdin's method, and our own script averages over energy, so counts and shares are approximate.", "A shell's centre is the mean energy of the middle 80% of its filled states, over all its element's atoms, and its marks are the means around their 10% and 90% points. Its count includes its share of the bonds, so a formally empty shell has one too.", "What a shell has below the lowest energy that is counted, as in the 2s bands of N, O and F, is left out, so its count can be short.", "Energies are from the Fermi level, and states are counted down to −12 eV. A shell may have gaps between its marks, so its centre is a mean and needn't be a level. Weight in a distant band can pull a mark far out, and the centre too.", "In reality the 5f states of Am are much changed by spin–orbit coupling and by correlation, which are left out, so their figures are only a rough guide.", "Densities of states are of both spins, and are converged to about 5%, except beside narrow peaks and in dips. Those at the Fermi level are averaged over about 0.1 eV, so beside a steep edge they take in its tail.", "The rest of the states lies in shells that aren't named, such as most elements' outer s, or in no orbital, as between the atoms. Most metals' empty p shells aren't projected on, so their neighbours' counts and shares take in part of that weight.", "The d shell of Am is wide enough to take in part of the neighbours' states, so its weight in the filled states and at the Fermi level can be too high.", "These states are calculated without spin–orbit coupling, which would split Br 4p.", "The remaining notes are on the crystal's structure and ground state.", "Nearly all the compounds of Am from which the hull is built are copies of like elements' compounds, so a missing competing phase is likelier than usual.", "A partly filled 5f shell has several states in r²SCAN, and a calculation can end in one that is up to 0.1 eV per atom above the lowest, with another gap and another ranking of the magnetic orders. In our tests, r²SCAN's volumes for metals with moments on americium ran from 4 to 15% too large. In our tests against measurement, r²SCAN bound trivalent americium too weakly, by about 0.8 eV for each Am atom, and tetravalent by 0.4. So it can make americium divalent where it really isn't.", "The ground state's moments on americium are the spins alone, without the orbital moments that spin–orbit coupling brings. In trivalent americium, the usual kind, the orbital moment cancels the spin, so americium may really have no moment.", "DFT can miss strong correlation in the 5f bands of americium, so the real states at the Fermi level may be quite different.", "Without a U, r²SCAN+rVV10 can turn an insulating oxide or halide with moments into a metal.", "r²SCAN+rVV10 can give a metal moments that are too large, or that the real one lacks, and can choose the wrong order."], "caution": "The crystal's structure or ground state is in some doubt; see the notes after the results.", "structure": {"cell": {"a": 3.91, "b": 7.8, "c": 8.052}, "sites": [["Am", "1a", 0, 0, 0], ["Am", "1b", 0, 0.5, 0.0439], ["Am", "2h", 0.5, 0.2478, 0.6949], ["O", "1c", 0.5, 0, 0.8452], ["O", "2g", 0, 0.2777, 0.8563], ["Br", "1a", 0, 0, 0.5039], ["Br", "1b", 0, 0.5, 0.5023], ["Br", "2h", 0.5, 0.2478, 0.2002]], "relaxed_in": "r²SCAN+rVV10", "starting_structure": "a guess, made by putting other elements into another crystal's structure, with its cell estimated from like compounds, by learned potentials and a fit to DFT's volumes"}, "values": {"filled_shells": {"Am 6d": {"electrons_per_atom": 1.2, "centre_eV": -4.54, "lower_mark_eV": -5.7, "upper_mark_eV": -1.7}, "Am 5f": {"electrons_per_atom": 6.5, "centre_eV": -0.67, "lower_mark_eV": -1.8, "upper_mark_eV": -0.3}, "O 2p": {"electrons_per_atom": 4.7, "centre_eV": -4.4, "lower_mark_eV": -5.5, "upper_mark_eV": -3.3}, "Br 4p": {"electrons_per_atom": 5.2, "centre_eV": -4.16, "lower_mark_eV": -5.5, "upper_mark_eV": -3.2}}, "states_at_the_fermi_level_per_eV_per_atom": 0.63, "mean_states_per_eV_per_atom_in_ranges_from_the_fermi_level": {"−1.5 to 0 eV": 1.58, "−0.3 to 0 eV": 0.93, "0 to 0.3 eV": 0.59, "0 to 1.5 eV": 0.21}, "shares_at_the_fermi_level_percent": {"Am 5f": 85, "O 2p": 5, "Am 6d": 5, "Br 4p": 3, "the rest": 2}, "states_at_the_fermi_level_per_eV_per_atom_of_its_element": {"Am 6d": 0.087, "Am 5f": 1.49, "O 2p": 0.12, "Br 4p": 0.053}}, "ground_state": {"method": "r²SCAN+rVV10", "program": "our DFT code", "energy_above_hull_meV_per_atom": 13, "magnetic_order": "ferromagnetic", "kind_of_order_is_decided_in_this_method": false}, "notes_on_the_results": {"notes": ["Within 1.5 eV of the Fermi level the density of states, per eV and atom and averaged over about 0.1 eV, is highest (3.29) at −0.55 eV. It stays above half of that from −0.97 to −0.33 eV. Unaveraged, it is under 0.002, as in a gap or a very light band, from about −2.77 to −1.27 eV.", "The remaining notes are on the crystal's structure and ground state.", "The magnetic order is undecided, since the lowest states are too close to rank with confidence.", "Spin–orbit coupling takes the ground state's density of states at the Fermi level from 0.63 to 0.92 per eV per atom. So large a change may come from a sharp peak, and is then unreliable."]}, "run_times": {"this_property": ["Our DFT code, r²SCAN+rVV10 single point with density of states (11 atoms, 225 k-points, 1,224-point k-mesh for the density of states, spin-polarised): 6.5 min on 16 vCPUs (Intel Xeon)."]}}